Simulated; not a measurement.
{"formula": "Sr2YCu2NbO8", "space_group": "P4/mmm", "property": "band gap and magnetic moments under pressure", "method": {"name": "r²SCAN, from cells of slightly less and more volume with the shape and atoms relaxed, at 0 K", "program": "dft", "known_error": "In our tests of r²SCAN on nine mostly stiff crystals without moments, the gap's dE/d ln V was on average 1.0 eV from the measured one and its dE/dP 7 meV per GPa, though a soft crystal's error per GPa can be many times that, and those tests say nothing of a magnet's slopes."}, "notes": ["The remaining notes are on the crystal's structure and ground state.", "r²SCAN can choose the wrong magnetic order, or give one to a crystal that really has none."], "caution": "Some of these results are doubtful; see the notes after them.", "structure": {"cell": {"a": 3.891, "c": 11.516}, "sites": [["Sr", "2g", 0, 0, 0.299], ["Y", "1a", 0, 0, 0], ["Cu", "2h", 0.5, 0.5, 0.1368], ["Nb", "1d", 0.5, 0.5, 0.5], ["O", "2e", 0, 0.5, 0.5], ["O", "2h", 0.5, 0.5, 0.3295], ["O", "4i", 0, 0.5, 0.1249]], "relaxed_in": "r²SCAN", "starting_structure": "a calculated one from the Open Quantum Materials Database"}, "values": {"gap_slope_with_pressure_meV_per_GPa": 7.4, "gap_slope_with_log_volume_eV": -1.04, "least_direct_gap_slope_with_log_volume_eV": 0.35, "log_moment_slope_with_log_volume": 0.35, "hydrostatic_bulk_modulus_GPa": 141}, "ground_state": {"method": "r²SCAN", "program": "dft", "energy_above_hull_meV_per_atom": 44, "band_gap_eV": 0.63, "magnetic_order": "antiferromagnetic"}, "notes_on_the_results": {"notes": ["With 2% less and more volume (steps of 0.02 in ln V), and the shape and atoms relaxed, in the same magnetic order, the pressure changes by +2.93 and −2.69 GPa, which is a bulk modulus of 141 GPa. Each 1% of volume changes a by 0.21% and c by 0.59%.", "The r²SCAN gap changes by +21 meV when squeezed and by −21 meV when stretched, so dE/d ln V is −1.04 eV and dE/dP is 7.4 meV per GPa.", "The least direct gap changes by −5 meV when squeezed and by +9 meV when stretched, so its dE/d ln V is 0.35 eV and its dE/dP is −2.5 meV per GPa. The two sides differ, so that slope is rough.", "The integral of the spin density's size, which is 0.10 μB per atom, changes by −0.80% when squeezed and by +0.61% when stretched, so d ln m/d ln V is 0.35.", "A slope of under 1 eV in the volume is within the method's error, so even its sign is unsure.", "The remaining notes are on the crystal's structure and ground state.", "Without a U, the gap in r²SCAN of a compound with moments on an open d shell can be several times too narrow."]}, "run_times": {"this_property": ["r²SCAN relaxation in a fixed cell, 5 runs (28 atoms, 128 k-points, spin-polarised): from 28 s (3 steps) to 41 s (6 steps) on 16 vCPUs (AMD EPYC), summing to 2.9 min.", "r²SCAN single point with band energies, 3 runs (28 atoms, 128 k-points, bands at 16 k-points, spin-polarised): 17 to 25 s each on 16 vCPUs (AMD EPYC), summing to 66 s.", "Together these used 65 vCPU-minutes."]}}